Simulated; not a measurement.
{"formula": "Sr3YFe2O9", "space_group": "P-3m1", "property": "plasma frequency and Fermi velocity", "method": {"name": "r²SCAN+U (U = 2.5 eV on Fe)", "program": "The DFT code and BoltzTraP2 26.3.1", "known_error": "In our tests on 28 metals, its plasma frequencies missed the measured ones by 13% in the median and were mostly too high, most of all in the magnets Fe and FeSn, at 1.7 and 2.6 times the measured."}, "notes": ["BoltzTraP2 interpolated the bands from 131 irreducible k-points. The sums over the Fermi surface are at 300 K, without spin–orbit coupling. The plasma frequency is Drude's, unscreened. All electrons are taken to have one mean free path λ, which isn't calculated. Correlations that make electrons heavier are left out.", "These figures depend on the U, and this method can leave a real Mott insulator metallic.", "These are the figures of the magnetic order that is given, and can change much with that order.", "The remaining notes are on the crystal's structure and ground state.", "r²SCAN+U can choose the wrong magnetic order, or give one to a crystal that really has none."], "caution": "The crystal's structure or ground state is in some doubt; see the notes after the results.", "values": {"plasma_frequency_eV": 2.2, "rms_fermi_velocity_1e5_m_per_s": 4.16, "resistivity_times_mean_free_path_1e-16_ohm_m2": 42.9, "lowest_plasma_frequency_eV": 2.19, "highest_plasma_frequency_eV": 2.23, "resistivity_times_mean_free_path_along_best_axis_1e-16_ohm_m2": 42.0, "resistivity_times_mean_free_path_along_worst_axis_1e-16_ohm_m2": 43.4, "spin_polarisation_of_current_percent": 100}, "structure": {"cell": {"a": 5.587, "c": 6.997}, "sites": [["Sr", "1a", 0, 0, 0], ["Sr", "2d", "1/3", "2/3", 0.3046], ["Y", "1b", 0, 0, 0.5], ["Fe", "2d", "1/3", "2/3", 0.8387], ["O", "3e", 0.5, 0, 0], ["O", "6i", 0.1764, 0.8236, 0.6897]], "relaxed_in": "r²SCAN+U (U = 2.5 eV on Fe)", "starting_structure": "a calculated one from the Alexandria database"}, "ground_state": {"method": "r²SCAN+U", "program": "dft", "energy_above_hull_meV_per_atom": 77, "magnetic_order": "ferromagnetic"}, "notes_on_the_results": {"notes": ["The plasma frequency is 2.19 eV in the ab plane and 2.23 along c, with a root mean square of 2.20.", "The resistivity times λ is 43.4 × 10⁻¹⁶ Ω m² in the ab plane and 42.0 along c, with a harmonic mean of 42.9.", "The mean plasma frequency is 2.20 eV for the majority spin and 0.00 eV for the minority spin, which add in squares. In these sums the two spins have 0.14 and 0.00 states per eV and atom. With one relaxation time, the current's spin polarisation is 100%, in favour of the majority spin.", "The remaining notes are on the crystal's structure and ground state.", "The Fe ions lie on a symmetry axis and, by a rough count from the net moment, may have their d level partly filled, and no run started from a Jahn–Teller distortion that alternates from ion to ion. So r²SCAN+U could have missed a gap that needs such a distortion, or an order of the orbitals or charges.", "The crystal comes out as a metal with its U, which suits insulators: a U favours moments, and an order of charges or orbitals that would open a gap can be missed."]}, "run_times": {"this_property": ["r²SCAN+U single point with band energies, 3 runs (15 atoms, 1,152 k-points, spin-polarised): from 27 s (bands at 60 k-points) to 40 s (bands at 320 k-points) on 16 vCPUs (AMD EPYC), summing to 1.7 min.", "BoltzTraP2, band interpolation and Boltzmann transport, 2 runs (15 atoms, 9 bands): 3 s (60 irreducible k-points) and 3 s (131 irreducible k-points) on 4 vCPUs (Intel Xeon).", "Together these used 28 vCPU-minutes."]}}